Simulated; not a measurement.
{"formula": "Fr5CuO2Se", "space_group": "P4/mmm", "property": "orbital make-up of the electronic states", "method": {"name": "r²SCAN+rVV10, with Löwdin's projections of the states", "program": "our DFT code", "known_error": "In our tests on 61 crystals, our DFT code and VASP agreed within 0.05 eV on a centre and 1 point on a share nine times in ten, but another choice of orbitals often changes a share by 10 to 60% of itself, and typically moves a centre by 0.1 eV, or by 0.3 for an early metal's d and 0.7 for a metal's p."}, "notes": ["Our DFT code projects the states on free atoms' orbitals, made orthogonal by Löwdin's method, and our own script averages over energy, so counts and shares are approximate.", "A shell's centre is the mean energy of the middle 80% of its filled states, over all its element's atoms, and its marks are the means around their 10% and 90% points. Its count includes its share of the bonds, so a formally empty shell has one too.", "What a shell has below the lowest energy that is counted, as in the 2s bands of N, O and F, is left out, so its count can be short.", "Energies are from the valence-band top, and states are counted down to −12 eV. A shell may have gaps between its marks, so its centre is a mean and needn't be a level. Weight in a distant band can pull a mark far out, and the centre too.", "The shares of the highest filled and the lowest empty state are means over any states that are degenerate with them. Those within 0.3 eV can differ, since a flatter band nearby can outweigh that state.", "These states are calculated without spin–orbit coupling, which would split Se 4p.", "The remaining notes are on the crystal's structure and ground state.", "Nearly all the compounds of Fr from which the hull is built are copies of like elements' compounds, so a missing competing phase is likelier than usual.", "r²SCAN binds monovalent Cu in oxides too weakly against divalent Cu and the metal, by about 0.1 eV for each Cu atom in our test against measurement. So it makes Cu₂O unstable against CuO and Cu, though the real one is stable.", "r²SCAN+rVV10 puts Cu's and Ag's filled d levels too high, so such a compound's gap is typically 0.6 to 1.1 eV too narrow, and can close."], "caution": "Some of these results are doubtful; see the notes after them.", "values": {"filled_shells": {"Cu 3d": {"electrons_per_atom": 9.5, "centre_eV": -1.99, "lower_mark_eV": -3.6, "upper_mark_eV": -0.3}, "O 2p": {"electrons_per_atom": 5.3, "centre_eV": -2.27, "lower_mark_eV": -4.5, "upper_mark_eV": -0.3}, "Se 4p": {"electrons_per_atom": 5.3, "centre_eV": -1.56, "lower_mark_eV": -1.8, "upper_mark_eV": -1.4}}, "shares_within_0.3_eV_of_the_valence_band_top_percent": {"O 2p": 56, "Cu 3d": 39, "the rest": 5}, "shares_within_0.3_eV_of_the_conduction_band_bottom_percent": {"Cu 3d": 7, "O 2p": 4, "Se 4p": 3, "the rest": 86}, "shares_of_the_highest_filled_state_percent": {"O 2p": 59, "Cu 3d": 36, "the rest": 4}, "shares_of_the_lowest_empty_state_percent": {"Cu 3d": 11, "O 2p": 3, "the rest": 86}}, "structure": {"cell": {"a": 5.958, "c": 9.51}, "sites": [["Fr", "1a", 0, 0, 0], ["Fr", "4i", 0, 0.5, 0.2668], ["Cu", "1b", 0, 0, 0.5], ["O", "2g", 0, 0, 0.3127], ["Se", "1c", 0.5, 0.5, 0]], "relaxed_in": "r²SCAN+rVV10", "starting_structure": "a guess, made by putting other elements into another crystal's structure, with its cell estimated from like compounds, by learned potentials and a fit to DFT's volumes"}, "ground_state": {"method": "r²SCAN+rVV10", "program": "our DFT code", "energy_above_hull_meV_per_atom": 12, "magnetic_order": "none"}, "notes_on_the_results": {"notes": ["The rest of the states lies in shells that aren't named, such as most elements' outer s, or in no orbital, as between the atoms. At the conduction-band bottom it is so large that the named shells are a poor description. Most metals' empty p shells aren't projected on, so their neighbours' counts and shares take in part of that weight."]}, "run_times": {"this_property": ["Our DFT code, r²SCAN+rVV10 single point with density of states (9 atoms, 75 k-points, 600-point k-mesh for the density of states): 23 s on 16 vCPUs (AMD EPYC)."]}}